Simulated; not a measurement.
{"formula": "Ca2RhTiO6", "space_group": "P2_1/c", "property": "orbital make-up of the electronic states", "method": {"name": "r²SCAN, with Löwdin's projections of the states", "program": "our DFT code", "known_error": "In our tests on 61 crystals, our DFT code and VASP agreed within 0.05 eV on a centre and 1 point on a share nine times in ten, but another choice of orbitals often changes a share by 10 to 60% of itself, and typically moves a centre by 0.1 eV, or by 0.3 for an early metal's d and 0.7 for a metal's p."}, "notes": ["Our DFT code projects the states on free atoms' orbitals, made orthogonal by Löwdin's method, and our own script averages over energy, so counts and shares are approximate.", "A shell's centre is the mean energy of the middle 80% of its filled states, over all its element's atoms, and its marks are the means around their 10% and 90% points. Its count includes its share of the bonds, so a formally empty shell has one too.", "What a shell has below the lowest energy that is counted, as in the 2s bands of N, O and F, is left out, so its count can be short.", "Energies are from the Fermi level, and states are counted down to −12 eV. A shell may have gaps between its marks, so its centre is a mean and needn't be a level. Weight in a distant band can pull a mark far out, and the centre too.", "Densities of states are of both spins, and are converged to about 5%, except beside narrow peaks and in dips. Those at the Fermi level are averaged over about 0.1 eV, so beside a steep edge they take in its tail.", "The rest of the states lies in shells that aren't named, such as most elements' outer s, or in no orbital, as between the atoms. Most metals' empty p shells aren't projected on, so their neighbours' counts and shares take in part of that weight.", "The empty d shell of Ca is projected on for the shares, and not for the counts.", "The d shell of Ca is wide enough to take in part of the neighbours' states, so its weight at the Fermi level can be too high.", "The remaining notes are on the crystal's structure and ground state.", "Without a U, r²SCAN can turn an insulating oxide or halide with moments into a metal.", "r²SCAN can give a metal moments that are too large, or that the real one lacks, and can choose the wrong order."], "caution": "The crystal's structure or ground state is in some doubt; see the notes after the results.", "values": {"filled_shells": {"Rh 4d": {"electrons_per_atom": 6.9, "centre_eV": -3.54, "lower_mark_eV": -6.2, "upper_mark_eV": -0.3}, "Ti 3d": {"electrons_per_atom": 2.0, "centre_eV": -4.22, "lower_mark_eV": -6.1, "upper_mark_eV": -1.9}, "O 2p": {"electrons_per_atom": 5.0, "centre_eV": -3.41, "lower_mark_eV": -5.8, "upper_mark_eV": -1.4}}, "states_at_the_fermi_level_per_eV_per_atom": 0.4, "mean_states_per_eV_per_atom_in_ranges_from_the_fermi_level": {"−1.5 to 0 eV": 0.34, "−0.3 to 0 eV": 0.38, "0 to 0.3 eV": 0.32, "0 to 1.5 eV": 0.067}, "shares_at_the_fermi_level_percent": {"Rh 4d": 51, "O 2p": 43, "Ca 3d": 2, "Ti 3d": 1, "the rest": 2}, "states_at_the_fermi_level_per_eV_per_atom_of_its_element": {"Ca 3d": 0.04, "Rh 4d": 2.05, "Ti 3d": 0.045, "O 2p": 0.29}}, "structure": {"cell": {"a": 5.36, "b": 5.476, "c": 9.315, "beta": 125.03}, "sites": [["Ca", "4e", 0.2388, 0.0488, 0.7497], ["Rh", "2a", 0, 0, 0], ["Ti", "2d", 0.5, 0, 0.5], ["O", "4e", 0.1645, 0.2045, 0.458], ["O", "4e", 0.2542, 0.7101, 0.4564], ["O", "4e", 0.334, 0.0206, 0.2524]], "relaxed_in": "r²SCAN", "starting_structure": "a calculated one from the Alexandria database"}, "ground_state": {"method": "r²SCAN", "program": "our DFT code", "energy_above_hull_meV_per_atom": 22, "magnetic_order": "ferromagnetic"}, "notes_on_the_results": {"notes": ["Within 1.5 eV of the Fermi level the density of states, per eV and atom and averaged over about 0.1 eV, is highest (0.63) at −0.45 eV. It stays above half of that from −0.93 to +0.18 eV. Unaveraged, it is under 0.002, as in a gap or a very light band, from about +0.32 to +1.42 eV.", "The remaining notes are on the crystal's structure and ground state.", "The ground state leaves out spin–orbit coupling, which is strong on Rh, and can change or remove the moments, and with them the order and any gap."]}, "run_times": {"this_property": ["Our DFT code, r²SCAN single point with density of states, 2 runs (20 atoms, 245 k-points, 1,296-point k-mesh for the density of states, spin-polarised): 2.4 to 2.5 min each on 16 vCPUs (AMD EPYC).", "Of these, the runs added for the analysis of the shells (methods run: r²SCAN) used 40 vCPU-minutes.", "Of these, the runs added for the analysis of the Fermi level (methods run: r²SCAN) used 38 vCPU-minutes.", "A calculation may also rest on runs that weren't added for it."]}}